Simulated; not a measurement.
{"formula": "Cs2CuScBr6", "space_group": "Fm-3m", "property": "band gap", "method": {"name": "HSE06, without phonons or spin–orbit coupling, but for the values that name the coupling", "program": "dft", "known_error": "In our tests on 80 compounds of Cu or Ag, HSE06 missed the measured gap by 0.35 eV on average, and was usually too narrow."}, "notes": ["The remaining notes are on the crystal's structure and ground state.", "r²SCAN binds monovalent Cu in halides too weakly against divalent Cu and the metal, by 0.3 to 0.5 eV for each Cu atom in our tests against measurement. So it makes the real CuCl, CuBr and CuI unstable, and halides with less Cu too stable."], "structure": {"cell": {"a": 10.643}, "sites": [["Cs", "8c", 0.25, 0.25, 0.25], ["Cu", "4a", 0, 0, 0], ["Sc", "4b", 0.5, 0.5, 0.5], ["Br", "24e", 0.2504, 0, 0]], "relaxed_in": "r²SCAN+rVV10", "starting_structure": "a calculated one from the Open Quantum Materials Database"}, "values": {"band_gap_eV": 3.48, "gap_type": "indirect", "valence_top_at": "L", "conduction_bottom_at": "X", "least_direct_gap_eV": 3.62, "least_direct_gap_at": "L", "band_gap_with_spin_orbit_eV": 3.45}, "ground_state": {"method": "r²SCAN+rVV10", "program": "dft", "energy_above_hull_meV_per_atom": 32, "band_gap_eV": 2.04, "magnetic_order": "none"}, "notes_on_the_results": {"notes": ["The gap with spin–orbit coupling is HSE06's, less the 0.03 eV that the coupling takes from the gap in r²SCAN on this structure."]}, "run_times": {"this_property": ["HSE06 single point with band energies (10 atoms, 3×3×3 k-mesh, bands at 3 k-points): 19 s on 16 vCPUs (Intel Xeon).", "r²SCAN single point, 2 runs (10 atoms): 5 s (3×3×3 k-mesh) and 12 s (5×5×5 k-mesh) on 4 vCPUs (Intel Xeon).", "r²SCAN single point with band energies, 2 runs (10 atoms, 3×3×3 k-mesh): 7 s (bands at 9 k-points) and 11 s (bands at 22 k-points) on 4 vCPUs (Intel Xeon).", "r²SCAN+SOC single point with band energies (10 atoms, 3×3×3 k-mesh, with a search for the band edges over many further k-points): 7 s on 16 vCPUs (Intel Xeon).", "Together these used 9.3 vCPU-minutes.", "Of these, the runs added for a study of the band edges with spin–orbit coupling (methods run: r²SCAN, r²SCAN+SOC) used 4.2 vCPU-minutes.", "A calculation may also rest on runs that weren't added for it."]}}